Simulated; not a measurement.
{"formula": "CuSO4·3H2O", "space_group": "Cc", "property": "magnetic ground state among collinear orders", "method": {"name": "r²SCAN+U+rVV10 (U = 3 eV on Cu)", "program": "dft", "known_error": "It can choose the wrong order, or give one to a crystal that really has none, and on three antiferromagnets of divalent Cu in our tests, r²SCAN with a U made the strongest coupling 1.3 to 1.9 times the measured one. Its competing phases and elements may have used any of our builds. Put on one zero, their energies agreed within 0.13 meV per atom in nine of ten, but about one magnetic run in fifty ended in another state."}, "notes": ["The moments are spins alone, and a site's is that within a sphere whose radius is about 0.4 of its atom's shortest bond.", "A label such as O6 counts that element's sites, in the structure's order.", "In our tests on ten oxides and oxychlorides of divalent Cu, the gap in r²SCAN with a U missed measured ones by 0.4 eV on average, and was from 1.0 too narrow to 0.4 too wide."], "caution": "Some of these results are doubtful; see the notes after them.", "structure": {"cell": {"a": 5.464, "b": 12.911, "c": 7.345, "beta": 96.15}, "sites": [["Cu", "4a", 0, 0.1351, 0], ["H", "4a", 0.0858, 0.1013, 0.3506], ["H", "4a", 0.0562, 0.33, 0.5243], ["H", "4a", 0.1958, 0.3081, 0.7217], ["H", "4a", 0.2408, 0.1964, 0.2881], ["H", "4a", 0.3433, 0.0837, 0.7862], ["H", "4a", 0.3834, 0.0299, 0.9811], ["S", "4a", 0.2396, 0.387, 0.0813], ["O", "4a", 0.019, 0.447, 0.1152], ["O", "4a", 0.1776, 0.3041, 0.9463], ["O", "4a", 0.1742, 0.1285, 0.2505], ["O", "4a", 0.2101, 0.3032, 0.5888], ["O", "4a", 0.3128, 0.0926, 0.9152], ["O", "4a", 0.3356, 0.3336, 0.2557], ["O", "4a", 0.4289, 0.4561, 0.0185]], "relaxed_in": "r²SCAN+U+rVV10 (U = 3 eV on Cu)", "starting_structure": "a calculated one from the Materials Project"}, "values": {"magnetic_order": "ferromagnetic", "kind_of_order_is_decided_in_this_method": false, "net_moment_μB_per_formula_unit": 1.0, "magnetisation_T": 0.09, "site_moments_μB": {"Cu": 0.77, "O6": 0.04}, "list_of_orders": [{"order": "spins opposed in half of the Cu–Cu pairs at 5.07 Å, half at 5.25 Å and all at 7.01 Å", "energy_meV_per_magnetic_atom": -0.2}, {"order": "spins opposed in half of the Cu–Cu pairs at 5.07 Å, half at 5.25 Å and none at 7.01 Å", "energy_meV_per_magnetic_atom": -0.2}, {"order": "spins opposed in half of the Cu–Cu pairs at 5.07 Å, all at 5.25 Å and half at 7.01 Å", "energy_meV_per_magnetic_atom": -0.1}, {"order": "spins opposed in half of the Cu–Cu pairs at 5.07 Å, none at 5.25 Å and half at 7.01 Å", "energy_meV_per_magnetic_atom": -0.1}, {"order": "spins opposed in all of the Cu–Cu pairs at 5.07 Å, none at 5.25 Å and all at 7.01 Å", "energy_meV_per_magnetic_atom": 0.0}, {"order": "parallel spins", "energy_meV_per_magnetic_atom": 0}]}, "ground_state": {"method": "r²SCAN+U+rVV10", "program": "dft", "energy_above_hull_meV_per_atom": 0}, "notes_on_the_results": {"notes": ["By their coarse meshes of k-points, the list's energies can be several meV off.", "The lowest orders that were compared lie within 1 meV per magnetic atom of each other, so in this method the crystal would order only below about 10 K, if at all, unless other pairs of spins couple more strongly.", "The magnetic order is undecided, since the lowest states are too close to rank with confidence. One of them has opposed spins and no net moment, and the values are for another.", "No state is clearly lower than this one, of those found from 11 collinear starts. The list's distances and energies, per Cu, are from rougher runs with fewer k-points, on the structure relaxed from parallel spins. With the full k-points, and relaxed only where that promised a gain, the best other state lies 0.2 meV per Cu lower. That is so slight that parallel spins are shown by convention. The gap depends on the order: in r²SCAN+U+rVV10 and on the same k-points, another state, with opposed spins and no net moment, has a gap that is 0.12 eV wider. The list leaves out further states, from 0.0 up.", "The electrons with a U may settle in several states, and this is the lowest that a search found in this cell."]}}